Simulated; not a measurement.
{"formula": "Ti4VO8", "space_group": "P1", "property": "electric field gradients and quadrupole couplings", "method": {"name": "r²SCAN+U (U = 1.4 eV on Ti and 1 eV on V)", "program": "dft", "known_error": "In our tests on 74 crystals, none a known magnet or with a U, 83 quadrupole couplings lay typically 10% from the measured ones, but small ones can be far off, and in four salts with nearly degenerate d orbitals Fe's Mössbauer splittings were mostly 1.6 to 3 times too large."}, "notes": ["The gradients are for atoms at rest. Vzz is the tensor's principal value of largest size. A coupling is the size of eQVzz/h, for the isotope's tabulated quadrupole moment Q (Stone, IAEA, INDC(NDS)-0833, 2021). A site's number counts its element's sites in the structure's order.", "The gradients are those of the magnetic state, whose order, uneven filling of the orbitals or slight distortion can give a site a gradient or an asymmetry that the structure's symmetry forbids. Where it makes a site's atoms differ, the largest is given. An NQR line leaves out the hyperfine field of that order, which would split it.", "The remaining notes are on the crystal's structure and ground state.", "In our tests on oxides, the gap in r²SCAN with a U missed measured ones by 0.5 eV on average, and was about as often too wide as too narrow.", "r²SCAN+U can choose the wrong magnetic order, or give one to a crystal that really has none.", "With a U, an order of the d orbitals can distort a crystal far more than it really does."], "caution": "Some of these results are doubtful; see the notes after them.", "values": {"sites": {"Ti1": {"Vzz_1e21_V_per_m2": -4.34, "asymmetry": 0.67, "isotope": "49Ti", "quadrupole_coupling_size_MHz": 25.9, "highest_NQR_line_MHz": 5.29}, "Ti2": {"Vzz_1e21_V_per_m2": 2.82, "asymmetry": 0.47, "isotope": "49Ti", "quadrupole_coupling_size_MHz": 16.9, "highest_NQR_line_MHz": 3.53}, "Ti3": {"Vzz_1e21_V_per_m2": -4.6, "asymmetry": 0.15, "isotope": "49Ti", "quadrupole_coupling_size_MHz": 27.5, "highest_NQR_line_MHz": 5.88}, "Ti4": {"Vzz_1e21_V_per_m2": 4.2, "asymmetry": 0.8, "isotope": "49Ti", "quadrupole_coupling_size_MHz": 25.1, "highest_NQR_line_MHz": 5.01}, "V": {"Vzz_1e21_V_per_m2": -2.98, "asymmetry": 0.14, "Vzz_axis": "towards a neighbouring O", "isotope": "51V", "quadrupole_coupling_size_MHz": 3.75, "highest_NQR_line_MHz": 0.802}, "O1": {"Vzz_1e21_V_per_m2": 3.58, "asymmetry": 0.39, "isotope": "17O", "quadrupole_coupling_size_MHz": 2.22, "highest_NQR_line_MHz": 0.647}, "O2": {"Vzz_1e21_V_per_m2": -1.68, "asymmetry": 0.99, "isotope": "17O", "quadrupole_coupling_size_MHz": 1.04, "highest_NQR_line_MHz": 0.275}, "O3": {"Vzz_1e21_V_per_m2": 2.08, "asymmetry": 0.84, "isotope": "17O", "quadrupole_coupling_size_MHz": 1.29, "highest_NQR_line_MHz": 0.349}, "O4": {"Vzz_1e21_V_per_m2": 3.14, "asymmetry": 0.75, "isotope": "17O", "quadrupole_coupling_size_MHz": 1.94, "highest_NQR_line_MHz": 0.536}, "O5": {"Vzz_1e21_V_per_m2": 2.37, "asymmetry": 0.78, "isotope": "17O", "quadrupole_coupling_size_MHz": 1.47, "highest_NQR_line_MHz": 0.403}, "O6": {"Vzz_1e21_V_per_m2": -1.72, "asymmetry": 0.79, "isotope": "17O", "quadrupole_coupling_size_MHz": 1.07, "highest_NQR_line_MHz": 0.292}, "O7": {"Vzz_1e21_V_per_m2": 3.45, "asymmetry": 0.51, "isotope": "17O", "quadrupole_coupling_size_MHz": 2.14, "highest_NQR_line_MHz": 0.613}, "O8": {"Vzz_1e21_V_per_m2": 2.82, "asymmetry": 0.88, "isotope": "17O", "quadrupole_coupling_size_MHz": 1.74, "highest_NQR_line_MHz": 0.471}}}, "structure": {"cell": {"a": 5.871, "b": 5.909, "c": 5.96, "alpha": 119.55, "beta": 118.81, "gamma": 90.3}, "sites": [["Ti", "1a", 0, 0, 0], ["Ti", "1a", 0.0239, 0.5285, 0.4903], ["Ti", "1a", 0.0529, 0.4919, 0.9843], ["Ti", "1a", 0.527, 0.0202, 0.4913], ["V", "1a", 0.5267, 0.508, 0.4905], ["O", "1a", 0.2498, 0.7675, 0.9913], ["O", "1a", 0.2534, 0.265, 0.0119], ["O", "1a", 0.2572, 0.7302, 0.4489], ["O", "1a", 0.2639, 0.2435, 0.4523], ["O", "1a", 0.7811, 0.7896, 0.5353], ["O", "1a", 0.798, 0.7412, 0.9685], ["O", "1a", 0.801, 0.2665, 0.9911], ["O", "1a", 0.8027, 0.296, 0.5287]], "relaxed_in": "r²SCAN+U (U = 1.4 eV on Ti and 1 eV on V)", "starting_structure": "a calculated one from the Alexandria database"}, "ground_state": {"method": "r²SCAN+U", "program": "dft", "energy_above_hull_meV_per_atom": 152, "magnetic_order": "antiferromagnetic"}, "notes_on_the_results": {"notes": ["By Löwdin's projections, V's d orbitals hold 3.53 electrons, and dxy + dx²−y² − (dxz + dyz)/2 − dz² is −0.13, with z along the axis of Vzz. These counts move charge from anions to cations, so they compare only between sites with like neighbours, and to about 0.03 electron. A positive imbalance makes Vzz more positive, but uneven p orbitals, which aren't counted, often outweigh it.", "Where the asymmetry is near 1, Vzz's sign and axis say little.", "The remaining notes are on the crystal's structure and ground state.", "The crystal's relaxation began in space group C2/m with 13 atoms in the primitive cell, and didn't keep that symmetry.", "The electrons with a U may settle in several states, and this is the lowest that a search found in this cell."]}, "run_times": {"this_property": ["r²SCAN+U single point with electric field gradients (26 atoms, 150 k-points, spin-polarised): 2.4 min on 16 vCPUs (AMD EPYC).", "r²SCAN+U single point (26 atoms, 150 k-points, spin-polarised): 2.5 min on 16 vCPUs (AMD EPYC).", "Together these used 79 vCPU-minutes."]}}